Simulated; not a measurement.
{"formula": "PbIn2F4", "space_group": "I4/mmm", "property": "spin–orbit splittings at the band edges", "method": {"name": "r²SCAN with spin–orbit coupling", "program": "dft", "known_error": "In our tests on 11 semiconductors with no atom heavier than tellurium, r²SCAN's split-off energies were typically 5% under the measured ones (in Carrier and Wei, arXiv:cond-mat/0403409), while its gaps are usually too narrow, and its spin splittings have had only one test against measurement (Sakano et al., arXiv:1205.3005)."}, "notes": ["The bands, and so the gap, were made self-consistent with spin–orbit coupling, with no atom moved.", "The crystal has an inversion, which with time reversal keeps every level twofold, so no band's spins are split.", "Coordinates of k are in the reciprocal axes of the conventional cell."], "caution": "The crystal's structure or ground state is in some doubt; see the notes after the results.", "values": {"r²SCAN_gap_without_the_coupling_eV": 0.96, "r²SCAN_gap_with_the_coupling_eV": 0.9, "valence_top_at": "zone-boundary point k = (0, 0, 1)", "conduction_bottom_at": "zone-boundary point k = (0.5, 0.5, 0)", "valence_spin_splitting_meV": 0, "valence_spin_splitting_coefficient_α_eV_Å": 0, "conduction_spin_splitting_meV": 0, "conduction_spin_splitting_coefficient_α_eV_Å": 0}, "structure": {"cell": {"a": 4.053, "c": 15.692}, "sites": [["Pb", "2a", 0, 0, 0], ["In", "4e", 0, 0, 0.316], ["F", "8g", 0, 0.5, 0.0967]], "relaxed_in": "r²SCAN+rVV10", "starting_structure": "a calculated one from the Alexandria database"}, "ground_state": {"method": "r²SCAN+rVV10", "program": "dft", "energy_above_hull_meV_per_atom": 60, "magnetic_order": "none"}, "notes_on_the_results": {"notes": ["Without the coupling, neither edge is a threefold level that lies clear of the other bands, so no split-off energy is given.", "The remaining notes are on the crystal's structure and ground state.", "Spin–orbit coupling narrows the gap in r²SCAN+rVV10 little, if at all. In our tests on such compounds of Pb, Bi or Po, that gap was typically 20 to 30% narrower than HSE06's, which may itself be too wide."]}, "run_times": {"this_property": ["r²SCAN single point, 2 runs (7 atoms): 3 s (64 k-points) and 6 s (400 k-points) on 4 vCPUs (AMD EPYC).", "r²SCAN single point with band energies, 2 runs (7 atoms, 243 k-points): 5 s (bands at 25 k-points) and 8 s (bands at 127 k-points) on 4 vCPUs (AMD EPYC).", "r²SCAN+SOC single point with band energies (7 atoms, 147 k-points, with a search for the band edges over many further k-points): 12 s on 16 vCPUs (Intel Xeon).", "Together these used 4.7 vCPU-minutes."]}}